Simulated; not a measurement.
{"film": "amorphous Ga–Zn oxide (Ga:Zn = 1:1)", "defect": "an oxygen vacancy", "method": "Plane-wave PAW DFT in VASP 6.6.1, with the potentials In_d, Ga_d_GW, Zn, O and H, at 450 eV, in a periodic amorphous cell of about 72 metal atoms, made self-consistent at the one k-point (¼, ¼, ¼). Each run begins with a rough one in PBEsol, which in a charged cell gives a BRMIX warning, as it starts from neutral atoms. Every run is a single point at a structure that r²SCAN relaxed in our DFT code, in a cell that a learned potential had quenched. A defect's structure is a minimum from a search about one site. It needn't be the lowest there, nor its charge the stable one. The cell has one defect for about 100 O, and a uniform background cancels any charge. Its O are matched to the perfect film's by the least movement, which also names any vacant site, and a distance from the defect is from the nearest of that site and its H. r²SCAN and LAK are meta-GGAs, and HSE06 is a screened hybrid. A hyperfine coupling, as ESR or ENDOR sees it, is between the cell's one unpaired electron and a nucleus, with the atoms at rest, scalar relativity and no spin–orbit coupling. It has an isotropic (Fermi contact) part and a dipolar one, and its principal values include both. The core's polarisation is included for O, and left out for the metals. The nuclear g-factors are 5.586 for ¹H, −0.758 for ¹⁷O, 1.231 for ¹¹⁵In, 1.344 for ⁶⁹Ga and 0.350 for ⁶⁷Zn, from PySCF's table. An atom's spin is that within its own sphere, so the atoms' spins add up to less than one, and H's small sphere holds only about 37% of a neutral H atom's. The spread is the share of the atoms over which the spin lies, by the participation ratio of their spins' sizes. The pattern's standard deviation is that in field of all the ESR lines together, resolved splittings included, from the couplings of all the cell's In, Ga and H, taken as those isotopes, over all directions, at a g of 2 and in a much greater field. It isn't one line's width, and where one nucleus gives most of it, ESR may see separate lines. In, Ga and Zn count as bonded to O within 2.65, 2.35 and 2.5 Å, and to H within 2.45, 2.2 and 2.25, and H to O within 1.3.", "film's_making": "The film is modelled by 8 cubic, periodic and stoichiometric cells of 162 atoms, with no surface and no hydrogen of their own. A learned potential cooled each from a melt, at 10 K/ps from 1,900 to 700 K, at no pressure. r²SCAN relaxed the cells to zero pressure, though a cube keeps a shear stress of about 1 GPa, and aged them: it put a vacancy (neutral, and +2) or a proton at each O, or a hydride beside each metal atom, relaxed, undid that and relaxed again, and kept any form that was over 0.04 eV lower with no O–O or metal–metal bond. A wider search can still find lower ones. A sputtered or ALD film isn't made so, and its structure may differ.", "known_errors": "Such a form is almost never the stable one, and many sites have none. Of about 2,100, 99% lay over the mean of the two neighbouring charges in HSE06, and a neutral H atom by 1.7 to 3.2 eV. In eight small radicals in r²SCAN, each element's largest principal values were on average within 3% of those of PySCF with all electrons. In another, whose spin lies in a p orbital of O, r²SCAN's isotropic part there was 50% too large, and HSE06's 4%. At a Zn with spin in its d shell, the core's term that is left out can exceed the isotropic coupling. In six defects' cells in r²SCAN, four k-points moved the largest isotropic coupling by at most 3%, though in three the gap closed, so a larger cell, which wasn't tried, might not hold the electron so. LAK's and HSE06's values are at r²SCAN's structure, and would differ at their own. No second code has repeated a film.", "lab_check": "Against the largest principal values at ten nuclei, of interstitial Zn in ZnSe, H in CaF₂, muonium in MgO and the radicals ZnH, GaO and InO, HSE06's median miss was 5%, with eight within 30%, which passes our bars of 15% and three quarters. r²SCAN's was 5%, and LAK's 6%. But the only Ga and In among them, in GaO and InO, were 46 and 68% too small in HSE06, 30 and 44% in r²SCAN, and 10 and 12% in LAK. We found no measured coupling of a vacancy, or in a film.", "series": "Hyperfine couplings: oxygen vacancies in amorphous Ga–Zn oxide (Ga:Zn = 1:1)", "cell": {"name": "cell 8, site 161", "atoms_with_no_defect": "Ga36 Zn36 O90", "side_Å": 12.65, "film's_density_g/cm³": 5.17}, "charge": "+1", "metals_about_the_vacant_site_in_the_perfect_film": "Ga3", "atoms_within_4_Å_of_the_defect_or_described_below,_by_their_numbers_in_this_cell,_xyz_in_Å": "the vacant site: 0.00 0.00 0.00; O 93: -1.06 0.55 0.83; Ga 10: 0.49 1.49 0.83; Ga 11: 0.88 -0.03 -1.79; Ga 3: -1.65 -1.15 0.41; O 110: -0.98 -2.36 -0.85; O 95: -0.57 -0.01 -2.94; O 122: 0.41 3.13 0.02; O 103: 3.09 -0.53 0.53; O 91: 1.70 -1.66 -2.13; O 154: 1.76 1.69 2.10; Zn 60: -2.91 1.42 0.34; O 76: -3.24 -0.52 -0.24; O 87: 1.83 1.42 -2.43; Zn 63: 2.90 -2.01 -0.64; O 144: 0.34 -0.17 3.57; Zn 39: 0.77 2.97 -1.88; O 141: -2.28 -2.19 1.83; Zn 48: -1.74 1.48 -2.96; O 140: -2.82 2.05 -1.44; Zn 36: 0.63 -3.37 -1.65; Zn 38: 0.48 -2.01 3.22; Ga 20: -0.55 -0.68 -4.64; Ga 0: 3.48 1.15 -3.22", "about_this_form": ["The perfect film here is a lower form of the cell, to which the search for this defect led."], "electrons": "one more than O²⁻, OH⁻, H⁻ and H₂ need", "spin's_spread": {"r²SCAN": 0.039, "LAK": 0.039, "HSE06": 0.035}, "atom_with_the_most_spin_in_its_sphere": {"r²SCAN": "Ga 11", "LAK": "Ga 11", "HSE06": "Ga 11"}, "nuclei,_which_are_any_H_and_the_atoms_with_the_most_spin_or_contact_density": [{"nucleus": "⁶⁹Ga of atom 11", "neighbours": "O at 1.85, 1.85 and 1.85 Å; nearest metal Zn at 3.01 Å", "from_the_defect_Å": 2.0, "in_the_perfect_film": "O at 1.84, 1.84, 1.85 and 1.86 Å; nearest metal Zn at 3.08 Å", "moved_from_there_Å": 0.19, "spin_in_s,_p_and_d": {"r²SCAN": "0.108 0.113 0.005", "LAK": "0.110 0.111 0.004", "HSE06": "0.111 0.115 0.008"}, "isotropic_coupling_MHz": {"r²SCAN": 2089, "LAK": 2143, "HSE06": 2107}, "principal_values_MHz": {"r²SCAN": [2017, 2019, 2233], "LAK": [2066, 2068, 2294], "HSE06": [2032, 2033, 2256]}}, {"nucleus": "¹⁷O of atom 93", "neighbours_(and_how_many_O_each_metal_has)": "Ga at 1.82 Å (3 O), Ga at 1.85 Å (4 O), Zn at 2.10 Å (4 O)", "from_the_defect_Å": 1.46, "in_the_perfect_film": "Ga at 1.83 Å (4 O), Ga at 1.84 Å (4 O), Zn at 2.01 Å (4 O)", "moved_from_there_Å": 1.27, "spin_in_s,_p_and_d": {"r²SCAN": "0.006 0.088 0.000", "LAK": "0.007 0.094 0.000", "HSE06": "0.007 0.082 0.000"}, "isotropic_coupling_MHz": {"r²SCAN": -56.1, "LAK": -59.8, "HSE06": -54.6}, "principal_values_MHz": {"r²SCAN": [-38.1, -38.7, -91.4], "LAK": [-42.1, -42.7, -94.4], "HSE06": [-37.3, -38.1, -88.5]}}, {"nucleus": "¹⁷O of atom 87", "neighbours_(and_how_many_O_each_metal_has)": "Ga at 1.85 Å (4 O), Ga at 1.85 Å (3 O), Zn at 1.96 Å (4 O)", "from_the_defect_Å": 3.36, "in_the_perfect_film": "Ga at 1.84 Å (4 O), Ga at 1.86 Å (4 O), Zn at 1.95 Å (4 O)", "moved_from_there_Å": 0.48, "spin_in_s,_p_and_d": {"r²SCAN": "0.008 0.065 0.000", "LAK": "0.008 0.067 0.000", "HSE06": "0.008 0.063 0.000"}, "isotropic_coupling_MHz": {"r²SCAN": -67.7, "LAK": -69.5, "HSE06": -68.0}, "principal_values_MHz": {"r²SCAN": [-54.3, -54.8, -94.0], "LAK": [-56.8, -57.0, -94.8], "HSE06": [-54.7, -55.2, -94.2]}}, {"nucleus": "⁶⁹Ga of atom 10", "neighbours": "O at 1.80, 1.82 and 1.83 Å; nearest metal Ga at 3.06 Å", "from_the_defect_Å": 1.78, "in_the_perfect_film": "O at 1.83, 1.83, 1.86 and 1.94 Å; nearest metal Zn at 3.23 Å", "moved_from_there_Å": 0.44, "spin_in_s,_p_and_d": {"r²SCAN": "0.012 0.026 0.013", "LAK": "0.009 0.023 0.013", "HSE06": "0.012 0.028 0.014"}, "isotropic_coupling_MHz": {"r²SCAN": 216, "LAK": 183, "HSE06": 218}, "principal_values_MHz": {"r²SCAN": [192, 194, 264], "LAK": [157, 159, 235], "HSE06": [192, 194, 267]}}, {"nucleus": "⁶⁹Ga of atom 0", "neighbours": "O at 1.83, 1.85, 1.85 and 1.86 Å; nearest metal Zn at 3.05 Å", "from_the_defect_Å": 4.88, "in_the_perfect_film": "O at 1.82, 1.86, 1.87 and 1.88 Å; nearest metal Zn at 3.01 Å", "moved_from_there_Å": 0.26, "spin_in_s,_p_and_d": {"r²SCAN": "0.003 0.003 0.002", "LAK": "0.003 0.003 0.002", "HSE06": "0.003 0.003 0.001"}, "isotropic_coupling_MHz": {"r²SCAN": 53.9, "LAK": 48.6, "HSE06": 48.8}, "principal_values_MHz": {"r²SCAN": [50.6, 51.3, 59.9], "LAK": [45.2, 45.8, 54.7], "HSE06": [45.5, 46.1, 54.6]}}, {"nucleus": "⁶⁹Ga of atom 20", "neighbours": "O at 1.82, 1.83, 1.84 and 1.88 Å; nearest metal Zn at 2.99 Å", "from_the_defect_Å": 4.72, "in_the_perfect_film": "O at 1.82, 1.82, 1.84 and 1.89 Å; nearest metal Zn at 3.02 Å", "moved_from_there_Å": 0.09, "spin_in_s,_p_and_d": {"r²SCAN": "0.004 0.003 0.001", "LAK": "0.003 0.003 0.001", "HSE06": "0.003 0.003 0.001"}, "isotropic_coupling_MHz": {"r²SCAN": 69.3, "LAK": 64.8, "HSE06": 61.6}, "principal_values_MHz": {"r²SCAN": [66.7, 66.9, 74.3], "LAK": [62.0, 62.2, 70.2], "HSE06": [59.0, 59.2, 66.5]}}], "ESR_pattern's_standard_deviation_mT": {"whole": {"r²SCAN": 84.1, "LAK": 86.1, "HSE06": 84.8}, "without_the_nucleus_that_adds_most": {"r²SCAN": 9.5, "LAK": 8.2, "HSE06": 9.4}}, "run_times": ["r²SCAN single point with spin, and hyperfine couplings, in VASP (161 atoms): 1,345 s on 16 vCPUs (AMD EPYC).", "LAK single point with spin, and hyperfine couplings, in VASP (161 atoms): 3,245 s on 16 vCPUs (Intel Xeon).", "HSE06 single point with spin, and hyperfine couplings, in VASP (161 atoms): 2,646 s on 32 vCPUs (Intel Xeon)."]}